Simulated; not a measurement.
{"formula": "SrP15", "space_group": "P-1", "property": "band gap", "method": {"name": "HSE06, without phonons or spin–orbit coupling", "program": "dft", "known_error": "In our tests HSE06 closed several narrow gaps, of up to 0.3 eV, and an optical one of 0.75 eV. A zero can also be false where the real crystal has a lower symmetry."}, "structure": {"cell": {"a": 6.963, "b": 9.102, "c": 11.438, "alpha": 91.38, "beta": 101.1, "gamma": 106.98}, "sites": [["Sr", "2i", 0.2076, 0.2133, 0.4961], ["P", "2i", 0.0044, 0.3485, 0.9123], ["P", "2i", 0.0325, 0.8923, 0.1502], ["P", "2i", 0.0416, 0.4381, 0.3343], ["P", "2i", 0.0869, 0.7656, 0.7945], ["P", "2i", 0.1257, 0.9017, 0.3437], ["P", "2i", 0.2319, 0.5812, 0.2228], ["P", "2i", 0.2555, 0.4922, 0.6722], ["P", "2i", 0.2696, 0.8766, 0.667], ["P", "2i", 0.3216, 0.983, 0.086], ["P", "2i", 0.3039, 0.4584, 0.87], ["P", "2i", 0.3333, 0.6927, 0.9383], ["P", "2i", 0.366, 0.7934, 0.3471], ["P", "2i", 0.384, 0.23, 0.1303], ["P", "2i", 0.4458, 0.0907, 0.7794], ["P", "2i", 0.4787, 0.7163, 0.6717]], "relaxed_in": "r²SCAN+rVV10", "starting_structure": "a guess, made by putting other elements into another crystal's structure, and relaxing or resizing it with learned potentials"}, "values": {"band_gap_eV": 0.0}, "ground_state": {"method": "r²SCAN+rVV10", "program": "dft", "energy_above_hull_meV_per_atom": 38, "band_gap_eV": 0.0, "magnetic_order": "none"}, "notes_on_the_results": {"notes": ["The remaining notes are on the crystal's structure and ground state.", "The ground state's Fermi level lies about 0.7 eV above a gap of about 0.8 eV, with 2 electrons between them for every 32 atoms."]}, "run_times": {"this_property": ["HSE06 single point with band energies (32 atoms, 18 k-points, bands at 11 k-points): 8.1 min on 32 vCPUs (AMD EPYC)."]}}